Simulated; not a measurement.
{"formula": "LaP", "space_group": "Fm-3m", "property": "the band gap in LAK, TASK, mTASK or HLE17, semilocal stand-ins for a hybrid", "method": {"name": "a meta-GGA made for gaps, starting from the crystal as relaxed in r²SCAN+rVV10", "program": "VASP 6.6.1", "settings": {"functional": "LAK"}, "run_in": "LAK", "in_general": "Each meta-GGA is self-consistent on the ground state's structure and magnetic order, without spin–orbit coupling. Against measured gaps, our mean signed errors for s–p semiconductors and for insulators over 4.5 eV were: TASK +0.1 and −0.5 eV, mTASK +0.4 and +0.5, LAK −0.2 and −2.4, HLE17 −0.3 and −1.7, and r²SCAN −0.6 and −2.5. All were low for oxides with empty d shells, and TASK averaged −0.7 in oxides and fluorides. VASP gives the levels, and our own scripts find the band edges. Any check in GPAW calls Libxc through a wrapper of our own for LAK and HLE17, and makes some of its PAW files afresh."}, "values": {"band_gap_in_LAK_in_eV": 0.34, "excess_of_the_least_direct_gap_over_the_band_gap_in_LAK_in_eV": 0.23}, "structure": {"cell": {"a": 6.05}, "sites": [["La", "4a", 0, 0, 0], ["P", "4b", 0.5, 0.5, 0.5]], "relaxed_in": "r²SCAN+rVV10", "starting_structure": "a measured one from the Crystallography Open Database"}, "notes_on_the_results": {"notes": ["Band gap in LAK, by VASP, on the structure that r²SCAN+rVV10 gave: 0.34 eV, indirect, from Γ to X. The least direct gap is 0.57 eV, at X.", "Band gap in r²SCAN+rVV10 itself, by our DFT code in the ground state: none, or under 0.05 eV, as the valence and conduction bands touch or nearly do. The valence bands' top is at Γ, and the conduction bands' bottom at X."]}, "run_times": {"this_calculation": ["VASP, LAK ground state and band-edge search (2 atoms, 432 k-points): 32 s on 16 vCPUs (AMD EPYC)."]}}